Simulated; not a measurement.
{"fragment": "SiH3N(CH3)2", "formula": "SiC2H9N", "covered_by": "N(CH3)2*, 6 in the cell, or 3.8 a nm²", "face": "PtSi(011)", "about": "Part of a network of reactions for the thermal atomic layer deposition of PtSi on itself. The slab was cut from the crystal at rev-vdW-DF2's lattice (a = 5.657, b = 3.626, c = 5.967 Å), and is 8.2 Å thick, with its lowest 50% of atoms held and Si outermost. In rev-vdW-DF2 it had the lowest surface energy of 37 endings of 9 low-index faces that aren't polar, each in its smallest cell, at chemical potentials midway between those of the film's equilibria with its two neighbouring solids. In rev-vdW-DF2's tests of this slab with Cl, CO and an adatom, a finer k-mesh than the energies' moved an energy of adsorption by up to 0.02 eV (1.4%), and more held layers by 0.11 eV (9.7%), where the percentages are of those energies' mean size.", "method": "Plane-wave PAW DFT in our DFT code. rev-vdW-DF2 made the structures and vibrations, from starts that learned potentials proposed, and r²SCAN+rVV10, optB88-vdW and RPBE are single points on those structures. optB88-vdW is close kin to rev-vdW-DF2, so their agreement shows little. RPBE has no dispersion, so it binds large fragments too weakly, to the slab and to each other. A star marks what is adsorbed. Energies are electronic, with no zero-point energy unless they say so. PET-MAD ran with D3 dispersion. The slab is Pt48Si48, with its lowest 48 atoms held, in a cell of 1.58 nm² by 27.5 Å, with a dipole correction. Its k-mesh is 2×2 shifted for structures and 2×2 shifted for energies, which are extrapolated from a Gaussian smearing of 0.2 eV. Each energy had a search for lower electronic states. rev-vdW-DF2's also tested for a magnet, and the other methods have spin only where it found one. In a bond or a structure the slab's atoms are marked (s) and the layer's (l), and z is from the slab's highest atom under the layer alone. Atoms count as bonded within 1.22 times the sum of their covalent radii plus 0.1 Å, and hollows of different stacking aren't told apart. Wavenumbers are with the slab held still, so by the reduced mass the stretch of a bond to one of its atoms is too low, by up to about half where that atom is much the lighter. The layer is held still too, so the stretch of a heavy atom's bond to one of its light atoms can be several times too low. The layer's copies are spectators, and whatever the equation names is added to them. Every structure has that same count, which stay whole on the slab but are arranged anew, and its energy is taken against the layer alone, as its own search arranged it, which needn't be the lowest way. What is added can squeeze the spectators into the rest of a small cell, which can cost more than on a wide face at this coverage. Only a metal atom that is added, bare or in a complex, may bond to spectators, and not if one of its ligands is their like. Any other bond to one counts as another species, and so as another step. Whether such a layer would form, or last at a process's temperature, isn't tested here.", "the_layer_alone_in_rev-vdW-DF2": {"copies_by_their_bonds": {"N to 1 Si": 6}}, "known_errors": ["Against 9 binding energies of H, O and small molecules on Ru, Rh and Ir, derived from measurements, the mean absolute error was 0.33 eV (29% of the mean size) in rev-vdW-DF2, 0.49 (43%) in r²SCAN+rVV10, 0.33 (29%) in optB88-vdW and 0.29 (25%) in RPBE. In rev-vdW-DF2, all of them were too strong. RPBE's error is mostly that of NH₃ and two alkanes, which it binds too weakly or not at all. In rev-vdW-DF2, 7 differences between them of over 0.2 eV (0.61 on average) were 25% off, and 100% had the right sign. So rev-vdW-DF2 missed our pass mark (0.2 eV and 25%, with differences under 50% off and 85% right in sign). Trends between faces are barely tested. No measured case had a halogen, a precursor or a large ligand, or was on Mo or a compound.", "That check is of clean faces. Among spectators only two values were checked, water's binding among O on Ru and CO's barrier to burning among O on Rh (with 0.44 of a layer, against the measured 0.5), and the mean absolute error was 0.18 eV (20% of the mean size) in rev-vdW-DF2, 0.33 (37%) in r²SCAN+rVV10, 0.18 (21%) in optB88-vdW and 0.27 (30%) in RPBE. These are too few for a pass.", "A lower arrangement may exist. A fragment that is no step's reactant has seldom had such a start.", "Of 161 random states and tops on covered faces, a search twice as long from another seed found one lower by over 0.1 eV for 29 (18%), by 1.12 eV at most, and only a higher one for 25. It found one for 1 of the 2 that had none.", "In 14 random cases with no spin in the narrower cells, VASP's r²SCAN+rVV10 gave the saddles' heights over their two ends within 0.008 eV of this program's on average (1.0% of their mean size), and 0.04 eV at worst."], "search": "The learned potential PET-MAD relaxed 56 starts, and then 32 changes to the lowest. The starts brought the free molecule down onto the layer or into a hole in it, or took its poses from the clean face, so a lower form may lie behind a barrier. Some were set aside, as a spectator broke up (4 starts). Another learned potential relaxed the lowest again. DFT relaxed 4 of the proposed structures.", "reaction": "SiH3N(CH3)2(g) → SiH3N(CH3)2*", "its_energy_eV": {"covered": {"rev-vdW-DF2": -0.41, "r²SCAN+rVV10": -0.76, "optB88-vdW": -0.5, "RPBE": 1.73, "range": "2.49 eV, 293% of their mean size (0.35 eV without RPBE)", "signs": "differ, but only by RPBE's"}, "clean": {"rev-vdW-DF2": -1.39, "r²SCAN+rVV10": -1.63, "optB88-vdW": -1.43, "RPBE": -0.31}}, "rise_from_the_clean_face_eV": {"rev-vdW-DF2": 0.98, "r²SCAN+rVV10": 0.87, "optB88-vdW": 0.93, "RPBE": 2.03, "range": "1.16 eV, 96% of their mean size (0.11 eV without RPBE)", "signs": "agree"}, "in_rev-vdW-DF2": {"bonded": "N to 1 Si", "bonded_on_the_clean_face": "N to 1 Si", "bonds_to_the_slab_Å": {"N5–Si(s)": [2.02]}, "own_bonds_Å": {"C1–N5": 1.49, "N5–C6": 1.5, "N5–Si10": 1.82, "Si10–H11": 1.48, "Si10–H12": 1.5, "Si10–H13": 1.47}, "bader_charge_e": -0.03, "bader_charges_e": {"C1": 0.24, "N5": -1.52, "C6": 0.24, "Si10": 2.71}, "work_function_eV": {"the_layer_alone": 3.67, "with_it": 3.29}, "wavenumbers_cm-1": "74 107 127 142 225 244 257 302 320 332 352 459 625 659 677 862 891 909 925 998 1096 1106 1166 1211 1384 1410 1415 1422 1434 1442 2138 2225 2298 2903 2923 2985 3001 3005 3076", "to_the_nearest_spectators_Å": ["H2–H(l) 2.18", "C1–H(l) 2.45", "H8–C(l) 2.48"], "structure_Å": "C1 0.00 0.00 2.10; H2 0.77 -0.44 1.44; H3 0.25 -0.18 3.15; H4 -0.05 1.08 1.90; N5 -1.32 -0.63 1.81; C6 -1.24 -2.08 2.18; H7 -0.51 -2.58 1.53; H8 -2.22 -2.54 2.04; H9 -0.92 -2.17 3.24; Si10 -2.52 0.17 2.93; H11 -2.44 1.63 2.67; H12 -1.99 -0.14 4.30; H13 -3.82 -0.48 2.70; Si(s) -1.85 -0.43 -0.12; H(l) 1.66 -2.24 2.27; H(l) 2.19 0.64 2.98; C(l) -4.27 -3.78 2.66"}, "run_times": ["a search for a fragment's layers with the learned potential PET-MAD (204 atoms): 10,237 s on 16 vCPUs (AMD EPYC).", "anneals by molecular dynamics, and relaxations with a learned potential, and not DFT (150 atoms): 107 s on one shared H100.", "relaxations with a learned potential, and not DFT, 2 runs (150 to 163 atoms): 2 to 3 s each on one shared H100.", "rev-vdW-DF2 relaxation of a slab in our DFT code, 8 runs (150 to 163 atoms): 152 to 498 s each on 16 vCPUs (AMD EPYC).", "rev-vdW-DF2 single point on a slab in our DFT code, with a search for lower electronic states, 5 runs (150 to 163 atoms): 87 to 437 s each on 16 vCPUs (AMD EPYC, Intel Xeon).", "a search for a fragment's poses with the learned potential PET-MAD (109 atoms): 1,189 s on 16 vCPUs (Intel Xeon).", "a search for a fragment's poses among spectators with the learned potential PET-MAD (163 atoms): 644 s on 16 vCPUs (AMD EPYC).", "r²SCAN+rVV10 single point on a slab in our DFT code, with a search for lower electronic states, 2 runs (150 to 163 atoms): 186 to 227 s each on 16 vCPUs (AMD EPYC).", "optB88-vdW single point on a slab in our DFT code, with a search for lower electronic states, 2 runs (150 to 163 atoms): 64 to 71 s each on 16 vCPUs (AMD EPYC, Intel Xeon).", "RPBE single point on a slab in our DFT code, with a search for lower electronic states, 2 runs (150 to 163 atoms): 114 to 121 s each on 16 vCPUs (Intel Xeon).", "rev-vdW-DF2 force constants of an adsorbate by finite differences in our DFT code, 3 runs (163 atoms): 539 to 869 s each on 16 vCPUs (AMD EPYC)."]}